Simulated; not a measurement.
{"material": "amorphous In₄₄Sn₃₆Zn₂₀ oxide", "family": "amorphous oxide semiconductors", "design": {"base": "In", "second": "Zn", "second_percent": 20, "third": "Sn", "third_percent": 36, "fourth": null, "fourth_percent": 0}, "nominal_atomic_percent": {"In": 17.05, "O": 61.24, "Sn": 13.95, "Zn": 7.75}, "method": "One cell of this glass, which learned potentials quenched from the melt and DFT then relaxed. One cell's values scatter about the glass's. Springs kept the hot anions from pairing. So fast a quench leaves more disorder than a real glass has, and the composition may really crystallise or unmix. VASP then calculated the cells in r²SCAN+rVV10 at one k-point, without spin. A cell counts as relaxed if no force is over 0.15 eV/Å. A learned potential proposes how the ions follow a strain or a field, and directions in which it slides are pinned. That can leave one cell's modulus a fifth too high. The moduli are Voigt's averages, an upper bound. Neighbours are counted within 1.32 times the cation's usual distance to its three nearest anions, and their means are over the cations. The mean bond length averages each kind of bond's median. The formation energy is from the elements' crystals and molecules, whose runs had their own cutoff and k-meshes, with no correction. The electrons' responses are plain r²SCAN's. ε∞ is from our DFT code, by perturbation theory on a 3×3×3 mesh, with the cells as VASP had relaxed them. The ions' part of κ is VASP's, with Born charges from a finite field at one k-point. The spectrum is VASP's, of independent electrons on a 3×3×3 mesh, with the empty bands raised by HSE06's shift. Tauc's line is fitted where α is 30,000 to 200,000 per cm, and no gap is given where it ends well below the cells' lowest transitions. The index is at 633 nm, from our DFT code's ε∞, with that spectrum's dispersion.", "check_against_measurements": {"summary": "Against measurements on dense films and bulk glasses of oxides and oxynitrides, this method's mean error, and its root-mean-square error in a change, were: density 1% low and 5% (45 cases); Young's modulus 18% low and 21% (29 cases); index 1% high and 3% (34 cases); dielectric constant κ 3% low and 37% (76 cases); Tauc gap 13% low and 23% (31 cases, and 1 with no value). Over amorphous materials of all sorts, they were 1% high and 2% for 50 bond lengths, and 1% high and 13% for 53 coordination numbers. No formation energy or thermal conductivity was compared. Those cases had ε∞ from VASP's finite field at one k-point, so the index and κ with our DFT code's ε∞ haven't been compared with measurements.", "properties": {"density": {"bar": "met", "least_change_taken_as_resolved": "12%"}, "Young's modulus": {"bar": "missed, with an error in a change of 21% (23% among films), against a bar of 11% and 64% for predicting no change", "least_change_taken_as_resolved": "26%"}, "refractive index": {"bar": "missed, with an error in a change of 4.1% among films, against a bar of 3.5% and 19% for predicting no change", "least_change_taken_as_resolved": "7%"}, "dielectric constant κ": {"bar": "missed, with an error in a change of 37% (45% among films), against a bar of 15% and 90% for predicting no change", "least_change_taken_as_resolved": "57%"}, "mean bond length": {"bar": "missed, with an error in a change of 2.7% among films, against a bar of 2% and 22% for predicting no change", "least_change_taken_as_resolved": "4%"}, "mean coordination number": {"bar": "missed, with an error in a change of 13% (15% among films), against a bar of 10% and 69% for predicting no change", "least_change_taken_as_resolved": "17%"}}}, "atoms_in_the_cell": {"In": 18, "O": 63, "Sn": 14, "Zn": 8}, "density_g_per_cm3": 6.673, "youngs_modulus_gpa": 116.783, "mean_coordination": 5.55, "mean_bond_length_angstrom": 2.107, "formation_energy_ev_per_atom": -1.749, "static_dielectric_constant": 15.414, "refractive_index": 2.167, "bulk_modulus_gpa": 124.74, "shear_modulus_gpa": 43.447, "electronic_dielectric_constant": 4.415, "hse06_gap_between_levels_at_gamma_ev": 2.117, "failures": [], "structure_from_the_learned_potential": {"cubic_cell_side_angstrom": 10.953, "positions_angstrom": {"In": [[8.733, 1.74, 2.357], [3.095, 7.221, 6.974], [1.459, 1.066, 2.482], [5.348, 6.412, 3.914], [2.095, 10.353, 5.809], [7.5, 0.976, 5.424], [3.389, 3.702, 1.893], [9.097, 3.443, 10.338], [8.828, 6.729, 1.57], [4.148, 1.322, 4.29], [7.63, 6.782, 6.201], [6.365, 1.406, 8.503], [4.019, 7.058, 0.856], [5.606, 1.451, 0.965], [10.01, 9.97, 3.372], [0.82, 6.176, 9.655], [6.358, 4.536, 1.17], [0.531, 4.776, 1.554]], "O": [[3.639, 5.917, 5.22], [6.348, 5.253, 5.364], [7.136, 4.966, 7.981], [0.73, 6.778, 5.554], [10.117, 4.036, 8.176], [4.356, 8.756, 8.026], [8.726, 10.687, 1.608], [3.418, 8.747, 5.468], [9.017, 4.955, 5.837], [1.742, 2.623, 1.141], [2.716, 10.784, 3.642], [1.418, 8.995, 7.465], [5.688, 10.886, 4.665], [0.702, 3.93, 5.603], [9.187, 7.723, 5.238], [2.442, 2.569, 3.834], [1.182, 1.237, 6.613], [9.325, 1.824, 6.335], [0.21, 0.751, 9.444], [4.83, 2.894, 8.362], [10.666, 9.22, 10.344], [4.688, 3.3, 0.193], [4.643, 5.414, 2.158], [8.003, 7.724, 10.758], [10.218, 6.917, 7.963], [5.414, 0.448, 10.077], [0.103, 4.224, 10.56], [6.049, 10.566, 1.838], [0.275, 9.676, 5.055], [3.842, 0.639, 6.258], [1.749, 5.755, 7.843], [7.272, 7.739, 8.026], [5.465, 5.787, 10.483], [9.97, 1.941, 0.593], [10.568, 1.284, 3.517], [6.244, 8.098, 5.192], [3.687, 3.325, 6.049], [6.686, 2.671, 6.551], [2.339, 3.149, 8.977], [6.733, 10.773, 7.222], [4.392, 5.589, 7.988], [10.425, 8.091, 2.545], [8.2, 10.389, 4.248], [2.628, 10.178, 10.927], [4.951, 8.179, 2.844], [9.904, 5.253, 2.868], [4.872, 2.374, 2.668], [7.357, 2.666, 0.943], [2.882, 0.162, 8.593], [0.423, 10.424, 1.581], [8.164, 2.323, 8.886], [10.891, 6.633, 0.562], [8.095, 5.169, 10.865], [9.698, 9.919, 7.555], [2.023, 5.053, 2.915], [1.929, 7.944, 10.085], [7.878, 2.58, 3.981], [7.614, 8.361, 2.272], [8.025, 10.469, 10.036], [7.264, 5.625, 2.742], [2.446, 7.864, 2.018], [5.291, 8.572, 10.837], [2.729, 5.413, 10.909]], "Sn": [[5.357, 4.279, 6.807], [0.879, 8.448, 0.983], [3.905, 4.418, 9.607], [10.579, 8.421, 6.546], [7.116, 6.413, 9.494], [7.111, 9.381, 0.582], [4.203, 9.847, 9.702], [9.851, 0.015, 10.921], [8.47, 3.497, 7.202], [2.955, 1.922, 7.527], [6.517, 9.387, 3.597], [1.361, 9.873, 9.297], [2.425, 4.398, 4.776], [10.935, 5.356, 6.847]], "Zn": [[10.551, 6.781, 4.006], [0.018, 2.141, 5.197], [1.053, 2.471, 10.268], [7.958, 9.55, 8.262], [8.27, 4.481, 3.986], [3.23, 8.856, 3.487], [5.144, 9.647, 6.381], [10.393, 0.761, 7.579]]}}, "structure_relaxed_by_dft": {"cubic_cell_side_angstrom": 10.939, "positions_angstrom": {"In": [[8.723, 1.739, 2.35], [3.089, 7.215, 6.97], [1.461, 1.057, 2.478], [5.346, 6.41, 3.905], [2.101, 10.343, 5.809], [7.482, 0.972, 5.416], [3.378, 3.713, 1.887], [9.088, 3.439, 10.314], [8.817, 6.722, 1.568], [4.15, 1.338, 4.294], [7.628, 6.771, 6.192], [6.345, 1.399, 8.489], [4.012, 7.061, 0.852], [5.593, 1.461, 0.964], [9.996, 9.95, 3.376], [0.834, 6.148, 9.659], [6.35, 4.537, 1.164], [0.507, 4.735, 1.558]], "O": [[3.648, 5.907, 5.215], [6.349, 5.237, 5.343], [7.126, 4.963, 7.97], [0.738, 6.758, 5.552], [10.104, 4.014, 8.175], [4.353, 8.737, 8.02], [8.716, 10.673, 1.601], [3.413, 8.729, 5.464], [9.009, 4.949, 5.838], [1.744, 2.613, 1.141], [2.72, 10.776, 3.644], [1.42, 8.973, 7.459], [5.676, 10.874, 4.653], [0.702, 3.918, 5.61], [9.183, 7.713, 5.225], [2.437, 2.575, 3.826], [1.18, 1.238, 6.604], [9.307, 1.821, 6.325], [0.213, 0.747, 9.431], [4.824, 2.897, 8.353], [10.652, 9.2, 10.335], [4.678, 3.295, 0.188], [4.635, 5.412, 2.155], [8.001, 7.727, 10.736], [10.196, 6.902, 7.957], [5.404, 0.449, 10.068], [0.104, 4.21, 10.543], [6.048, 10.568, 1.835], [0.282, 9.663, 5.052], [3.851, 0.648, 6.259], [1.754, 5.74, 7.836], [7.254, 7.732, 8.009], [5.456, 5.792, 10.462], [9.966, 1.946, 0.595], [10.553, 1.278, 3.506], [6.243, 8.084, 5.18], [3.68, 3.329, 6.035], [6.669, 2.668, 6.532], [2.33, 3.154, 8.966], [6.725, 10.755, 7.205], [4.384, 5.589, 7.973], [10.405, 8.07, 2.551], [8.19, 10.377, 4.243], [2.626, 10.174, 10.922], [4.945, 8.172, 2.824], [9.879, 5.215, 2.872], [4.869, 2.387, 2.671], [7.352, 2.668, 0.937], [2.874, 0.168, 8.579], [0.425, 10.4, 1.581], [8.137, 2.321, 8.875], [10.872, 6.61, 0.572], [8.09, 5.17, 10.846], [9.695, 9.898, 7.551], [1.999, 5.063, 2.911], [1.94, 7.924, 10.078], [7.865, 2.571, 3.974], [7.611, 8.357, 2.264], [8.015, 10.471, 10.011], [7.251, 5.633, 2.732], [2.441, 7.855, 2.018], [5.288, 8.571, 10.824], [2.721, 5.398, 10.902]], "Sn": [[5.35, 4.278, 6.791], [0.866, 8.425, 0.995], [3.898, 4.412, 9.589], [10.57, 8.404, 6.537], [7.112, 6.411, 9.482], [7.104, 9.381, 0.575], [4.193, 9.837, 9.688], [9.841, 0.017, 10.902], [8.453, 3.488, 7.193], [2.946, 1.928, 7.517], [6.506, 9.378, 3.585], [1.361, 9.853, 9.29], [2.411, 4.407, 4.767], [10.918, 5.34, 6.85]], "Zn": [[10.538, 6.745, 4.002], [0.01, 2.138, 5.183], [1.055, 2.454, 10.255], [7.944, 9.538, 8.242], [8.241, 4.475, 3.986], [3.226, 8.848, 3.484], [5.144, 9.625, 6.37], [10.379, 0.76, 7.561]]}}, "run_times": ["r²SCAN response to a field in our DFT code, 4 runs (96 to 103 atoms): 25 to 30 s each on one H100."]}